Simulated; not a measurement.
{"series": "Exchange of hydroxide, oxide or water for C₆H₆O, to give Hf(IV) with 1 × phenolate, at a net charge of q", "what_changes": "the net charge q, by protons", "about": "These values are gathered from the members' own records, and the series may have further members that aren't given here. A pair of members is compared in the methods that have both. The methods disagree on it if two put it in opposite orders, each by more than any stated margin, and it's otherwise too close to tell if one is within that margin. Signs are counted likewise. A percentage is null where the mean size is within the margin. Agreement between methods doesn't show that they're right.", "quantities": [{"quantity": "log₁₀ K of exchange, with 12 outer waters", "methods_and_checks": ["Single points in def2-TZVPD and SMD water, with any CCSD(T) in a local approximation (DLPNO) and near its basis limit, on B3LYP-D4's structures and vibrations of the lowest forms that a learned potential proposed, at 25 °C. Any CCSD(T) has ωB97M-V's outer waters. All methods share their arrangements, which scatter by about 6 kJ/mol a solute, so small differences between members may be chance. We found too few measured constants of this sort to check it. As a rough guide, this is the check of our binding constants. Against 553 binding constants that were measured, or follow from measured constants, ωB97M-V's values with 12 outer waters were 2.5 powers of ten off on average (50% of their mean size), with a mean error of +1.8."], "members": [{"member": "q = +2", "note": "[Hf(OH)₂(H₂O)₆]²⁺ + C₆H₆O ⇌ [Hf(C₆H₅O)(OH)(H₂O)₆]²⁺ + H₂O.", "ωB97M-V": 3.4, "PBE0-D3(BJ)": 2.1, "r²SCAN-D4": 2.1}, {"member": "q = 0", "note": "[Hf(OH)₄(H₂O)₂] + C₆H₆O ⇌ [Hf(C₆H₅O)(OH)₃(H₂O)₂] + H₂O.", "ωB97M-V": 2.2, "PBE0-D3(BJ)": 2.0, "r²SCAN-D4": 1.7, "CCSD(T)": 2.4}, {"member": "q = −2", "note": "[Hf(OH)₆]²⁻ + C₆H₆O ⇌ [Hf(C₆H₅O)(OH)₅]²⁻ + H₂O. Its record lists a doubt.", "ωB97M-V": 5.3, "PBE0-D3(BJ)": 5.1, "r²SCAN-D4": 5.1, "CCSD(T)": 5.6}], "agreement": {"margin": 0.5, "all methods": {"on_each_member's_sign": {"agree": 3, "disagree": 0}, "on_each_pair's_order": {"agree": 2, "disagree": 0, "too_close_to_tell": 1}}, "PBE0-D3(BJ) against ωB97M-V": {"on_each_member's_sign": {"agree": 3, "disagree": 0}, "on_each_pair's_order": {"agree": 2, "disagree": 0, "too_close_to_tell": 1}, "mean_difference": -0.567, "mean_absolute_difference_as_percent_of_the_mean_size": 15.6, "mean_absolute_difference_in_changes_between_members_as_percent_of_their_mean_size": 35.5}, "r²SCAN-D4 against ωB97M-V": {"on_each_member's_sign": {"agree": 3, "disagree": 0}, "on_each_pair's_order": {"agree": 2, "disagree": 0, "too_close_to_tell": 1}, "mean_difference": -0.667, "mean_absolute_difference_as_percent_of_the_mean_size": 18.3, "mean_absolute_difference_in_changes_between_members_as_percent_of_their_mean_size": 35.5}, "CCSD(T) against ωB97M-V": {"on_each_member's_sign": {"agree": 2, "disagree": 0}, "on_each_pair's_order": {"agree": 1, "disagree": 0}, "mean_difference": 0.25, "mean_absolute_difference_as_percent_of_the_mean_size": 6.7, "mean_absolute_difference_in_changes_between_members_as_percent_of_their_mean_size": 3.2}}}, {"quantity": "log₁₀ K of exchange, with no outer waters", "methods_and_checks": ["Single points in def2-TZVPD and SMD water, with any CCSD(T) in a local approximation (DLPNO) and near its basis limit, on B3LYP-D4's structures and vibrations of the lowest forms that a learned potential proposed, at 25 °C. Each species' form was chosen by ωB97M-V, allowing for outer waters, and so needn't be its lowest without them, or in another method. We found too few measured constants of this sort to check it. As a rough guide, this is the check of our binding constants. Against 553 binding constants that were measured, or follow from measured constants, ωB97M-V's values with no outer waters were 9.3 powers of ten off on average (185% of their mean size), with a mean error of +9.3."], "members": [{"member": "q = +2", "note": "[Hf(OH)₂(H₂O)₆]²⁺ + C₆H₆O ⇌ [Hf(C₆H₅O)(OH)(H₂O)₆]²⁺ + H₂O.", "ωB97M-V": 0.8, "PBE0-D3(BJ)": 1.2, "r²SCAN-D4": 0.5, "LC-ωPBE-D3(BJ)": 1.3}, {"member": "q = 0", "note": "[Hf(OH)₄(H₂O)₂] + C₆H₆O ⇌ [Hf(C₆H₅O)(OH)₃(H₂O)₂] + H₂O.", "ωB97M-V": 1.0, "PBE0-D3(BJ)": 1.5, "r²SCAN-D4": 1.1, "LC-ωPBE-D3(BJ)": 1.4, "CCSD(T)": 1.3}, {"member": "q = −2", "note": "[Hf(OH)₆]²⁻ + C₆H₆O ⇌ [Hf(C₆H₅O)(OH)₅]²⁻ + H₂O. Its record lists a doubt.", "ωB97M-V": 2.7, "PBE0-D3(BJ)": 3.1, "r²SCAN-D4": 3.2, "LC-ωPBE-D3(BJ)": 2.8, "CCSD(T)": 2.9}], "agreement": {"margin": 0.5, "all methods": {"on_each_member's_sign": {"agree": 2, "disagree": 0, "too_close_to_tell": 1}, "on_each_pair's_order": {"agree": 2, "disagree": 0, "too_close_to_tell": 1}}, "PBE0-D3(BJ) against ωB97M-V": {"on_each_member's_sign": {"agree": 3, "disagree": 0}, "on_each_pair's_order": {"agree": 2, "disagree": 0, "too_close_to_tell": 1}, "mean_difference": 0.433, "mean_absolute_difference_as_percent_of_the_mean_size": 28.9, "mean_absolute_difference_in_changes_between_members_as_percent_of_their_mean_size": 5.3}, "r²SCAN-D4 against ωB97M-V": {"on_each_member's_sign": {"agree": 2, "disagree": 0, "too_close_to_tell": 1}, "on_each_pair's_order": {"agree": 2, "disagree": 0, "too_close_to_tell": 1}, "mean_difference": 0.1, "mean_absolute_difference_as_percent_of_the_mean_size": 20.0, "mean_absolute_difference_in_changes_between_members_as_percent_of_their_mean_size": 42.1}, "LC-ωPBE-D3(BJ) against ωB97M-V": {"on_each_member's_sign": {"agree": 3, "disagree": 0}, "on_each_pair's_order": {"agree": 2, "disagree": 0, "too_close_to_tell": 1}, "mean_difference": 0.333, "mean_absolute_difference_as_percent_of_the_mean_size": 22.2, "mean_absolute_difference_in_changes_between_members_as_percent_of_their_mean_size": 21.1}, "CCSD(T) against ωB97M-V": {"on_each_member's_sign": {"agree": 2, "disagree": 0}, "on_each_pair's_order": {"agree": 1, "disagree": 0}, "mean_difference": 0.25, "mean_absolute_difference_as_percent_of_the_mean_size": 13.5, "mean_absolute_difference_in_changes_between_members_as_percent_of_their_mean_size": 5.9}}}, {"quantity": "the product's shortest bond from the centre to that ligand, in Å", "methods_and_checks": ["B3LYP-D4 in C-PCM water, with no outer waters. Each species' form was chosen by ωB97M-V, allowing for outer waters, and so needn't be its lowest without them, or in another method."], "members": [{"member": "q = +2", "note": "In [Hf(C₆H₅O)(OH)(H₂O)₆]²⁺.", "B3LYP-D4": 2.013}, {"member": "q = 0", "note": "In [Hf(C₆H₅O)(OH)₃(H₂O)₂].", "B3LYP-D4": 2.051}, {"member": "q = −2", "note": "In [Hf(C₆H₅O)(OH)₅]²⁻.", "B3LYP-D4": 2.135}]}]}